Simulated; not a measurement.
{"material": "P4₁2₁2 Ti₅Si₄(101) on P6₃/mmc C(0001)", "family": "joints between two conductors", "design": {"substrate": "C P6_3/mmc", "film": "Ti5Si4", "fit": 1}, "method": "One abrupt interface between two stoichiometric slabs in vacuum, at 0 K, with the film strained to the substrate. Indices are on the axes of each space group's standard setting. Each crystal was relaxed beforehand in r²SCAN+rVV10 in VASP. The learned potential PET-MAD ranked its faces and endings, and with D3 chose the arrangement, and but for magnetic metals and some other magnets set the film's thinning and inner displacements and each slab's far face, which DFT holds as they are. r²SCAN+rVV10 in our DFT code (PAW, 480 eV, dipole correction) relaxed up to 6 Å on each side of the interface, and the same atoms of each slab alone, for up to three pairs of endings. The values are those of the pair with the highest work of separation less the cost of its two cuts, which is the potential's less what the bare slabs gain in DFT.", "check_against_measurements": {"summary": "The works were compared with published values for 30 pairs. The 6 pairs of solid elements, whose values rest on estimated surface energies, were 0.27 J/m² off (root mean square), but the 24 of a metal on a carbide, nitride or boride, mostly measured as liquid drops and then raised by 28% (the median by which the solid metals' calculated surface energies exceed their liquids' measured surface tensions), were 1.3 J/m² too high on average, and their differences hardly beat predicting none (1.15 against 1.26 J/m²). The work functions of 41 faces, nearly all of elements, were 0.31 eV off, and 0.11 eV too low on average. Works between other compounds, and the distance, are unchecked. About a fifth of the library was added after this comparison: most of its magnets, ordered alloys and semimetals, every crystal of over 24 atoms, and those with Pr, Nd or a noble gas.", "properties": {"work of separation": {"bar": "missed, with an error in a change of 1.18 J/m², against a bar of 0.45 and 1.44 for predicting no change", "least_change_taken_as_resolved": "1.45 J/m²"}, "contact potential": {"bar": "missed, with an error in a change of 0.41 eV, against a bar of 0.30 and 0.82 for predicting no change", "least_change_taken_as_resolved": "0.45 eV"}}}, "warnings": ["Only those faces of Ti₅Si₄ that have small cells were tried, so it may have one of lower energy.", "Nothing tests how far the two crystals would react in time, or whether this interface could be grown. Other faces, endings or oxygen contents can give very different values."], "caution": "Some of these results are doubtful; see the notes after them.", "substrate": {"formula": "C", "space_group": "P6_3/mmc", "lattice_lengths_A": [2.456, 2.456, 6.64], "face": "(0001)", "cells_in_the_ending": 1, "outer_planes_before_relaxing": "C₂, C₂ at 3.3 Å", "bare_work_function_eV": 4.31}, "film": {"formula": "Ti5Si4", "space_group": "P4_12_12", "lattice_lengths_A": [6.679, 6.679, 12.144], "face": "(101)", "cells_in_the_ending": 1, "outer_planes_before_relaxing": "TiSi, Si at 0.4 Å, Ti₂Si at 0.9 Å, Ti₄ at 1.4 Å (the cut goes through a plane of TiSi₄, and leaves it partly filled, with TiSi)", "on_the_relaxed_bare_face": "each element's outermost atom lies at a depth of 0.0 Å for Si and 0.7 Å for Ti", "note": "The lattice lengths are the unstrained crystal's, and the bare levels the strained film's.", "bare_work_function_eV": 4.48}, "fit": "1 cell of Ti₅Si₄(101) on 17 of C(0001), with [010] along [5-4-10], in 88.8 Å² and 208 atoms; the film is strained by −0.2% and −3.8% in the plane and +1.4% along its normal", "values": {"work_of_separation_J_per_m2": 0.41, "shortest_distance_across_A": 2.37, "contact_potential_eV": 0.17}, "standard_errors": {}, "definitions": {"work_of_separation_J_per_m2": "The energy to part the interface into two relaxed slabs, with the film still strained.", "shortest_distance_across_A": "The shortest distance between an atom of the substrate and one of the film.", "contact_potential_eV": "The film's work function less the substrate's, on the bare faces that join."}, "search": ["the learned potential PET-MAD, with D3's dispersion, relaxed 48 placings of 3 pairs of endings, and has a work of separation of 0.38 J/m² for this one", "C ends, before relaxing and in one cell of its face, in C₂, C₂ at 3.3 Å", "Ti₅Si₄ ends, before relaxing and in one cell of its face, in TiSi, Si at 0.4 Å, Ti₂Si at 0.9 Å, Ti₄ at 1.4 Å (the cut goes through a plane of TiSi₄, and leaves it partly filled, with TiSi)", "Ti₅Si₄ is chiral, and the search may have laid it in either hand"], "other_endings": ["in the same DFT with Ti₅Si₄ ending in Si₂, TiSi at 0.4 Å, Ti₂Si at 0.9 Å, Ti₄ at 1.5 Å (the cut goes through a plane of Si₄, and leaves it partly filled, with Si₂), which ranks 0.09 J/m² behind: contact potential +0.36 eV and work of separation 0.30 J/m², with a bare work function of 4.66 eV for Ti₅Si₄ and Si–C nearest across (its joined cell's furthest atom, of Ti, moved 0.39 Å)", "in the same DFT with Ti₅Si₄ ending in Si₃, TiSi at 0.5 Å, Ti₂Si at 1.0 Å, Ti₄ at 1.6 Å (the cut goes through a plane of Si₄, and leaves it partly filled, with Si₃), which ranks 0.12 J/m² behind: contact potential +0.58 eV and work of separation 0.31 J/m², with a bare work function of 4.89 eV for Ti₅Si₄ and Si–C nearest across (its joined cell's furthest atom, of Si, moved 0.34 Å)"], "bonding": "shortest distance across 2.37 Å (Ti–C, the film's atom first); contacts within 1.17 times their covalent radii and 0.7 Å of both atoms' shortest: Ti–C 9.0 per nm² at 2.37–2.62 Å", "structure": {"cell_A": [[-1.228, 6.381, 0.0], [-13.508, -2.127, 0.0], [0.0, 0.0, 38.4]], "symbols": "C C C C C C C C C C C C C C C C C C C C C C C C C C C C C C C C C C C C C C C C C C C C C C C C C C C C C C C C C C C C C C C C C C C C C C C C C C C C C C C C C C C C C C C C C C C C C C C C C C C C C C C C C C C C C C C C C C C C C C C C C C C C C C C C C C C C C C C C Si Si Si Ti Si Ti Ti Si Ti Ti Ti Ti Ti Ti Si Si Si Ti Si Si Ti Si Si Si Ti Ti Ti Ti Ti Ti Si Ti Ti Si Ti Si Si Si Si Ti Si Ti Ti Si Ti Ti Ti Ti Ti Ti Si Si Si Ti Si Si Ti Si Si Si Ti Ti Ti Ti Ti Ti Si Ti Ti Si Ti Si", "substrate_atoms": 136, "positions_from_the_learned_potential_A": [[-12.3, -0.0, 7.05], [-12.3, 1.41, 7.05], [-12.29, -0.0, 10.55], [-11.06, 0.71, 10.55], [-12.27, -0.1, 14.04], [-12.27, 1.32, 14.02], [-12.23, -0.13, 17.47], [-11.01, 0.57, 17.24], [-13.53, 2.12, 7.05], [-13.53, 3.54, 7.05], [-13.51, 2.12, 10.55], [-12.29, 2.83, 10.55], [-13.5, 2.03, 14.09], [-13.5, 3.45, 14.07], [-13.45, 1.99, 17.61], [-12.24, 2.7, 17.35], [-9.84, -0.0, 7.05], [-9.84, 1.41, 7.05], [-9.83, -0.0, 10.55], [-8.6, 0.71, 10.55], [-9.81, -0.1, 13.93], [-9.81, 1.32, 13.92], [-9.78, -0.14, 17.16], [-8.54, 0.58, 17.16], [-11.07, 2.12, 7.05], [-11.07, 3.54, 7.05], [-11.06, 2.12, 10.55], [-9.83, 2.83, 10.55], [-11.04, 2.03, 13.95], [-11.05, 3.45, 13.94], [-11.01, 1.99, 17.21], [-9.77, 2.7, 17.13], [-12.3, 4.25, 7.05], [-11.07, -0.71, 7.05], [-12.29, 4.25, 10.55], [-9.83, -1.42, 10.55], [-12.27, 4.16, 13.99], [-11.04, -0.8, 13.98], [-12.24, 4.12, 17.31], [-11.01, 4.82, 17.17], [-7.39, -0.0, 7.05], [-7.39, 1.41, 7.05], [-7.37, -0.0, 10.55], [-6.15, 0.71, 10.55], [-7.35, -0.09, 13.96], [-7.36, 1.33, 13.97], [-7.31, -0.13, 17.27], [-6.1, 0.57, 17.55], [-8.62, 2.12, 7.05], [-8.62, 3.54, 7.05], [-8.6, 2.12, 10.55], [-7.37, 2.83, 10.55], [-8.59, 2.03, 13.93], [-8.59, 3.45, 13.93], [-8.54, 1.99, 17.16], [-7.3, 2.71, 17.3], [-9.84, 4.25, 7.05], [-8.62, -0.71, 7.05], [-9.83, 4.25, 10.55], [-8.6, 4.96, 10.55], [-9.82, 4.16, 13.92], [-8.58, -0.81, 13.92], [-9.77, 4.12, 17.12], [-8.53, 4.83, 17.17], [-4.93, -0.0, 7.05], [-4.93, 1.41, 7.05], [-4.92, -0.0, 10.55], [-3.69, 0.71, 10.55], [-4.9, -0.09, 14.09], [-4.9, 1.33, 14.1], [-4.86, -0.13, 17.77], [-3.64, 0.57, 18.08], [-6.16, 2.12, 7.05], [-6.16, 3.54, 7.05], [-6.15, 2.12, 10.55], [-4.92, 2.83, 10.55], [-6.13, 2.03, 14.04], [-6.13, 3.45, 14.05], [-6.09, 1.99, 17.6], [-4.87, 2.69, 17.91], [-7.39, 4.25, 7.05], [-6.16, -0.71, 7.05], [-7.37, 4.25, 10.55], [-6.15, 4.96, 10.55], [-7.36, 4.16, 13.99], [-6.13, -0.8, 14.0], [-7.3, 4.12, 17.3], [-6.07, 4.84, 17.62], [-2.48, -0.0, 7.05], [-2.48, 1.41, 7.05], [-2.46, -0.0, 10.55], [-1.23, 0.71, 10.55], [-2.45, -0.09, 14.18], [-2.44, 1.33, 14.18], [-2.39, -0.13, 18.19], [-1.13, 0.59, 18.1], [-3.7, 2.12, 7.05], [-3.7, 3.54, 7.05], [-3.69, 2.12, 10.55], [-2.46, 2.83, 10.55], [-3.67, 2.03, 14.16], [-3.67, 3.45, 14.17], [-3.64, 2.0, 18.13], [-2.38, 2.7, 18.16], [-4.93, 4.25, 7.05], [-4.93, 5.67, 7.05], [-4.92, 4.25, 10.55], [-3.69, 4.96, 10.55], [-4.9, 4.16, 14.13], [-4.9, 5.58, 14.14], [-4.87, 4.12, 17.93], [-3.62, 4.83, 18.2], [-1.25, 6.38, 7.05], [-13.53, -0.71, 7.05], [-1.23, 6.38, 10.55], [-12.29, -1.42, 10.55], [-1.22, 6.29, 14.13], [-13.49, -0.8, 14.12], [-14.66, 4.13, 17.83], [-12.22, -1.56, 17.52], [-1.25, 2.12, 7.05], [-1.25, 3.54, 7.05], [-1.23, 2.12, 10.55], [-13.51, 0.71, 10.55], [-1.21, 2.03, 14.16], [-1.22, 3.45, 14.15], [-1.15, 2.0, 18.01], [-13.44, 0.58, 17.7], [-2.48, 4.25, 7.05], [-2.48, 5.67, 7.05], [-2.46, 4.25, 10.55], [-1.23, 4.96, 10.55], [-2.44, 4.16, 14.18], [-2.45, 5.58, 14.18], [-2.36, 4.12, 18.17], [-1.15, 4.83, 17.88], [-10.0, 2.9, 31.35], [-9.0, -1.06, 31.13], [-5.57, 0.86, 31.17], [-7.97, 1.43, 30.76], [-3.14, 4.54, 30.62], [-7.78, 5.02, 30.5], [-5.16, 3.11, 30.07], [-13.01, -0.24, 30.17], [-10.55, 0.59, 29.89], [-1.84, 2.64, 29.5], [-3.53, 0.04, 29.9], [-12.84, 2.18, 29.6], [-10.29, 3.59, 28.95], [-1.62, 6.04, 29.32], [-11.5, -1.69, 29.03], [-8.32, -0.38, 28.91], [-7.5, 3.1, 28.87], [-6.15, 0.83, 28.55], [-6.14, 4.99, 28.43], [-3.93, 1.96, 28.19], [-3.66, 4.52, 27.97], [-1.98, 0.67, 27.76], [-1.15, 4.17, 27.67], [-11.16, 1.51, 27.67], [-8.6, 1.58, 27.35], [-13.11, -0.11, 27.35], [-10.11, -0.77, 27.07], [-5.78, 3.04, 26.89], [-8.3, 4.94, 26.84], [-12.7, 3.33, 26.88], [-10.17, 3.27, 26.4], [-4.19, 0.01, 26.3], [-2.49, 2.58, 26.2], [-6.54, 0.99, 25.88], [-2.13, 5.9, 25.72], [-4.12, 4.28, 25.44], [-13.93, 1.71, 25.39], [-12.12, -1.3, 25.31], [-8.69, 0.24, 25.26], [-11.2, 1.16, 25.03], [-6.42, 4.31, 24.83], [-10.94, 4.53, 24.48], [-8.3, 2.66, 24.41], [-2.66, 1.14, 24.24], [-13.8, -0.14, 23.8], [-5.0, 2.19, 23.89], [-6.65, -0.38, 23.84], [-2.45, 3.67, 23.54], [-13.41, 3.09, 23.33], [-4.73, 5.44, 23.22], [-2.31, 6.15, 22.89], [-11.51, -0.77, 23.06], [-10.62, 2.55, 23.01], [-9.24, 0.34, 22.79], [-9.26, 4.41, 22.58], [-7.06, 1.57, 22.32], [-6.75, 4.06, 22.2], [-5.12, 0.29, 21.81], [-4.3, 3.49, 21.61], [-0.8, 3.15, 21.57], [-11.76, 1.13, 21.45], [-2.7, 1.43, 21.63], [-13.17, -1.24, 21.05], [-8.97, 2.42, 20.97], [-11.47, 4.34, 21.33], [-2.47, 4.91, 20.6], [-13.36, 2.92, 20.6], [-7.4, -0.44, 20.71], [-5.76, 2.12, 20.08], [-9.83, 0.16, 20.21], [-5.36, 5.29, 19.9], [-7.5, 3.94, 19.8]], "relaxed_positions_A": [[-12.3, -0.0, 7.05], [-12.3, 1.41, 7.05], [-12.29, -0.0, 10.55], [-11.06, 0.71, 10.55], [-12.27, -0.11, 13.92], [-12.27, 1.31, 13.91], [-12.33, -0.09, 17.3], [-11.11, 0.62, 17.14], [-13.53, 2.12, 7.05], [-13.53, 3.54, 7.05], [-13.51, 2.12, 10.55], [-12.29, 2.83, 10.55], [-13.49, 2.02, 13.96], [-13.49, 3.43, 13.94], [-13.56, 2.04, 17.41], [-12.33, 2.75, 17.22], [-9.84, -0.0, 7.05], [-9.84, 1.41, 7.05], [-9.83, -0.0, 10.55], [-8.6, 0.71, 10.55], [-9.81, -0.11, 13.85], [-9.81, 1.31, 13.85], [-9.88, -0.09, 17.07], [-8.64, 0.62, 17.1], [-11.07, 2.12, 7.05], [-11.07, 3.54, 7.05], [-11.06, 2.12, 10.55], [-9.83, 2.83, 10.55], [-11.04, 2.01, 13.86], [-11.04, 3.43, 13.85], [-11.11, 2.04, 17.12], [-9.88, 2.75, 17.07], [-12.3, 4.25, 7.05], [-11.07, -0.71, 7.05], [-12.29, 4.25, 10.55], [-9.83, -1.42, 10.55], [-12.27, 4.14, 13.88], [-11.04, -0.82, 13.88], [-12.33, 4.17, 17.19], [-11.1, 4.87, 17.09], [-7.39, -0.0, 7.05], [-7.39, 1.41, 7.05], [-7.37, -0.0, 10.55], [-6.15, 0.71, 10.55], [-7.36, -0.11, 13.89], [-7.35, 1.31, 13.9], [-7.42, -0.09, 17.22], [-6.2, 0.62, 17.47], [-8.62, 2.12, 7.05], [-8.62, 3.54, 7.05], [-8.6, 2.12, 10.55], [-7.37, 2.83, 10.55], [-8.58, 2.02, 13.86], [-8.58, 3.43, 13.87], [-8.65, 2.04, 17.09], [-7.42, 2.75, 17.2], [-9.84, 4.25, 7.05], [-8.62, -0.71, 7.05], [-9.83, 4.25, 10.55], [-8.6, 4.96, 10.55], [-9.81, 4.14, 13.85], [-8.58, -0.82, 13.85], [-9.87, 4.17, 17.06], [-8.64, 4.88, 17.12], [-4.93, -0.0, 7.05], [-4.93, 1.41, 7.05], [-4.92, -0.0, 10.55], [-3.69, 0.71, 10.55], [-4.9, -0.11, 14.0], [-4.9, 1.31, 14.01], [-4.96, -0.1, 17.59], [-3.74, 0.6, 17.81], [-6.16, 2.12, 7.05], [-6.16, 3.54, 7.05], [-6.15, 2.12, 10.55], [-4.92, 2.83, 10.55], [-6.13, 2.01, 13.96], [-6.13, 3.43, 13.97], [-6.2, 2.04, 17.46], [-4.97, 2.74, 17.69], [-7.39, 4.25, 7.05], [-6.16, -0.71, 7.05], [-7.37, 4.25, 10.55], [-6.15, 4.96, 10.55], [-7.35, 4.14, 13.92], [-6.13, -0.82, 13.93], [-7.42, 4.16, 17.22], [-6.19, 4.87, 17.46], [-2.48, -0.0, 7.05], [-2.48, 1.41, 7.05], [-2.46, -0.0, 10.55], [-1.23, 0.71, 10.55], [-2.44, -0.11, 14.05], [-2.44, 1.31, 14.05], [-2.5, -0.09, 17.83], [-1.26, 0.62, 17.71], [-3.7, 2.12, 7.05], [-3.7, 3.54, 7.05], [-3.69, 2.12, 10.55], [-2.46, 2.83, 10.55], [-3.67, 2.01, 14.05], [-3.67, 3.43, 14.05], [-3.74, 2.03, 17.85], [-2.5, 2.74, 17.8], [-4.93, 4.25, 7.05], [-4.93, 5.67, 7.05], [-4.92, 4.25, 10.55], [-3.69, 4.96, 10.55], [-4.9, 4.14, 14.03], [-4.9, 5.56, 14.04], [-4.96, 4.17, 17.66], [-3.72, 4.87, 17.82], [-1.25, 6.38, 7.05], [-13.53, -0.71, 7.05], [-1.23, 6.38, 10.55], [-12.29, -1.42, 10.55], [-1.21, 6.27, 13.99], [-13.49, -0.82, 13.98], [-14.77, 4.17, 17.54], [-12.33, -1.5, 17.34], [-1.25, 2.12, 7.05], [-1.25, 3.54, 7.05], [-1.23, 2.12, 10.55], [-13.51, 0.71, 10.55], [-1.21, 2.02, 14.02], [-1.21, 3.43, 14.01], [-1.27, 2.04, 17.67], [-13.56, 0.62, 17.46], [-2.48, 4.25, 7.05], [-2.48, 5.67, 7.05], [-2.46, 4.25, 10.55], [-1.23, 4.96, 10.55], [-2.44, 4.14, 14.04], [-2.44, 5.56, 14.04], [-2.48, 4.15, 17.78], [-1.27, 4.87, 17.59], [-9.86, 2.92, 31.32], [-8.87, -1.04, 31.1], [-5.43, 0.88, 31.15], [-7.84, 1.45, 30.73], [-3.01, 4.56, 30.59], [-7.64, 5.03, 30.47], [-5.02, 3.12, 30.04], [-12.88, -0.23, 30.14], [-10.42, 0.61, 29.86], [-1.71, 2.66, 29.47], [-3.4, 0.06, 29.87], [-12.71, 2.2, 29.57], [-10.16, 3.61, 28.92], [-1.49, 6.05, 29.29], [-11.37, -1.67, 29.0], [-8.19, -0.36, 28.89], [-7.37, 3.12, 28.84], [-6.02, 0.85, 28.52], [-6.01, 5.01, 28.4], [-3.8, 1.98, 28.16], [-3.53, 4.54, 27.94], [-1.85, 0.69, 27.74], [-1.02, 4.19, 27.65], [-11.03, 1.53, 27.64], [-8.47, 1.59, 27.32], [-12.98, -0.09, 27.32], [-9.98, -0.75, 27.04], [-5.65, 3.06, 26.86], [-8.17, 4.96, 26.81], [-12.57, 3.35, 26.85], [-10.04, 3.29, 26.37], [-4.06, 0.03, 26.27], [-2.36, 2.59, 26.17], [-6.41, 1.01, 25.85], [-2.0, 5.92, 25.69], [-3.99, 4.3, 25.41], [-13.8, 1.73, 25.36], [-11.98, -1.28, 25.28], [-8.57, 0.26, 25.21], [-11.06, 1.19, 24.99], [-6.3, 4.33, 24.8], [-10.81, 4.54, 24.43], [-8.16, 2.66, 24.33], [-2.55, 1.16, 24.21], [-13.66, -0.11, 23.78], [-4.89, 2.21, 23.81], [-6.54, -0.35, 23.77], [-2.33, 3.69, 23.5], [-13.28, 3.1, 23.27], [-4.59, 5.44, 23.18], [-2.18, 6.2, 22.93], [-11.37, -0.76, 23.03], [-10.52, 2.56, 22.96], [-9.12, 0.35, 22.72], [-9.13, 4.42, 22.5], [-6.94, 1.58, 22.22], [-6.62, 4.08, 22.17], [-4.98, 0.27, 21.72], [-4.2, 3.5, 21.54], [-0.67, 3.17, 21.53], [-11.63, 1.1, 21.35], [-2.58, 1.42, 21.59], [-13.03, -1.25, 21.08], [-8.9, 2.43, 20.87], [-11.34, 4.35, 21.24], [-2.33, 4.99, 20.78], [-13.23, 2.92, 20.53], [-7.3, -0.44, 20.6], [-5.58, 2.08, 19.96], [-9.71, 0.15, 20.1], [-5.28, 5.33, 19.7], [-7.34, 3.9, 19.77]], "largest_force_eV_per_A": 0.208}, "notes_on_the_results": {"warnings": ["C has few states at its Fermi level, which its faces, strain or doping can therefore move, and it's calculated without spin–orbit coupling."]}, "run_times": ["structure search with the learned potential PET-MAD and D3 (208 atoms): 1,112 s on 16 vCPUs (AMD EPYC).", "r²SCAN+rVV10 relaxation of a slab in our DFT code, 7 runs (72 to 208 atoms): 82 to 1,619 s each on 16 vCPUs (AMD EPYC, Intel Xeon).", "r²SCAN+rVV10 single point of a slab in our DFT code, 3 runs (208 atoms): 328 to 547 s each on 60 vCPUs (Intel Xeon).", "r²SCAN+rVV10 single point of a slab in our DFT code, 4 runs (72 to 136 atoms): 119 to 171 s each on 16 vCPUs (AMD EPYC, Intel Xeon)."]}